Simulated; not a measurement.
{"formula": "Ni5Ga", "space_group": "Cmmm", "property": "plasma frequency and Fermi velocity", "method": {"name": "r²SCAN", "program": "The DFT code and BoltzTraP2 26.3.1", "known_error": "In our tests on 28 metals, its plasma frequencies missed the measured ones by 13% in the median and were mostly too high, most of all in the magnets Fe and FeSn, at 1.7 and 2.6 times the measured."}, "notes": ["BoltzTraP2 interpolated the bands from 516 irreducible k-points. The sums over the Fermi surface are at 300 K, without spin–orbit coupling. The plasma frequency is Drude's, unscreened. All electrons are taken to have one mean free path λ, which isn't calculated. Correlations that make electrons heavier are left out.", "These are the figures of the magnetic order that is given, and can change much with that order.", "The remaining notes are on the crystal's structure and ground state.", "r²SCAN can give a metal moments that are too large, or that the real one lacks, and can choose the wrong order."], "structure": {"cell": {"a": 3.543, "b": 10.493, "c": 3.513}, "sites": [["Ni", "2a", 0, 0, 0], ["Ni", "4i", 0, 0.3307, 0], ["Ni", "4j", 0, 0.1678, 0.5], ["Ga", "2c", 0.5, 0, 0.5]], "relaxed_in": "r²SCAN", "starting_structure": "a calculated one from the Alexandria database"}, "values": {"plasma_frequency_eV": 4.8, "rms_fermi_velocity_1e5_m_per_s": 3.7, "resistivity_times_mean_free_path_1e-16_ohm_m2": 10.0, "lowest_plasma_frequency_eV": 4.53, "highest_plasma_frequency_eV": 5.11, "resistivity_times_mean_free_path_along_best_axis_1e-16_ohm_m2": 9.1, "resistivity_times_mean_free_path_along_worst_axis_1e-16_ohm_m2": 12.3, "spin_polarisation_of_current_percent": 59}, "ground_state": {"method": "r²SCAN", "program": "dft", "energy_above_hull_meV_per_atom": 17, "magnetic_order": "ferromagnetic"}, "notes_on_the_results": {"notes": ["The plasma frequency is 5.11 eV along c, 4.73 along a and 4.53 along b, with a root mean square of 4.80.", "The resistivity times λ is 9.10 × 10⁻¹⁶ Ω m² along c, 9.31 along a and 12.3 along b, with a harmonic mean of 10.0.", "The mean plasma frequency is 4.27 eV for the majority spin and 2.18 eV for the minority spin, which add in squares. In these sums the two spins have 0.18 and 0.52 states per eV and atom, with root-mean-square velocities of 6.49 and 1.95 × 10⁵ m/s. With one relaxation time, the current's spin polarisation is 59%, in favour of the majority spin."]}, "run_times": {"this_property": ["r²SCAN single point with band energies, 3 runs (6 atoms, 1,344 k-points, spin-polarised): from 17 s (bands at 216 k-points) to 19 s (bands at 516 k-points) on 16 vCPUs (AMD EPYC), summing to 54 s.", "BoltzTraP2, band interpolation and Boltzmann transport, 2 runs (6 atoms, 14 bands): 24 s (216 irreducible k-points) and 28 s (516 irreducible k-points) on 4 vCPUs (AMD EPYC).", "Together these used 18 vCPU-minutes."]}}